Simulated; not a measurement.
{"subject": "Diffusion of one Fe adatom at an A step (with a square microfacet) of Cu(111)", "series": ["Adatoms at an A step (with a square microfacet) of Cu(111), in which the adatom changes", "Fe adatoms at an A step (with a square microfacet) of metals' close-packed faces, in which the substrate's metal changes"], "substrate": "The cell has Cu₈₀ and one adatom, in 10.07 × 10.38 Å at 90°, and is 23.7 Å high. It was cut from the fcc crystal (a = 3.561 Å in r²SCAN+rVV10), with close-packed rows along x, and its lowest 40 atoms are held. The slab is the vicinal (3 2 2) face, whose straight steps have no kinks and lie only four or five rows apart. The clean slab was relaxed in each semilocal method, also from one random shake, which found nothing lower by over 0.02 eV. No other reconstruction was tried, whatever the real face does.", "method": {"r²SCAN+rVV10": "Plane-wave PAW in the DFT code, with a cutoff of 510 eV (the middle of a smooth one), 3 × 3 k-points centred on Γ, Gaussian smearing of 0.15 eV extrapolated to zero, and a dipole correction. Spin is collinear, with a free moment. Each site and saddle is converged to 0.03 eV/Å on DFT's own forces, and each saddle's DFT curvature along its path is negative or nearly zero, unless a doubt says otherwise. Forces had an SCF tolerance of 1e-6 eV an atom, which is looser than the default. Each energy had the default, and the program's search for lower electronic states.", "PBEsol": "Converged in the same way at its own lattice constant (+0.1%), with a cutoff of 420 eV. Its points began at r²SCAN+rVV10's, and it had no search of its own for other sites or paths.", "RPBE": "Converged in the same way at its own lattice constant (+3.2%), with a cutoff of 420 eV. Its points began at r²SCAN+rVV10's, and it had no search of its own for other sites or paths.", "search": "The learned potential PET-OMat-S v1.0.0, corrected to this case's 27 r²SCAN+rVV10 points, proposed the structures. From 18 unlike places it found 7 sites and traced 5 paths between sites, and 3 exchanges with one surface atom, of which DFT followed the lowest if it came within about 0.6 eV of the hops. Every energy here is DFT's, but which sites a saddle joins, and the stability of each point in other directions, rest on that corrected potential.", "left_out": "The energies have no zero-point or thermal part, and no spin–orbit coupling. The cell is neutral, and the surface has no defects but those named."}, "known_errors": ["Against 5 measured barriers along steps, r²SCAN+rVV10's median error is 35% (0.27 eV), and against 10 measured Ehrlich–Schwoebel barriers it is 0.15 eV (120% of their mean size), with 0.68 eV the worst. PBEsol's are 39% and 136%, and RPBE's 30% and 98%. Always guessing the median measured value would err by 18% and 0.05 eV (44%), so both miss our marks. It was noticed afterwards that one measured descent probably counts from a trap at the step's brink. Counted so, r²SCAN+rVV10's median error falls to 0.10 eV (85%), which still misses. Real steps have kinks, at which descent can be easier. On flat faces, mostly of metals, r²SCAN+rVV10's barriers have a median error of 26% against 87 measurements, which misses our mark of 20%.", "Against 26 measured adsorption energies of metal atoms, nearly all on metals, r²SCAN+rVV10's median error is 26% (0.53 eV; always guessing the measured median gives 15%), and it binds too strongly in 21. That misses our mark of 10%.", "A harder search from other starts, begun on another potential, was made for 7 random cases of this sort (1 slower one had not ended, and may do worse). It changed none of 27 barriers by over 0.03 eV, and 1 more had a value in only one of the searches. Rearranged structures are only met by chance, and it met one over 0.1 eV below the usual search's lowest in none of those cases.", "In 4 random cases at steps, one more layer with a finer k-mesh and more vacuum changed barriers by a mean of 0.02 eV (4% of their mean size) and at most 0.05 eV, and adsorption energies by a mean of 0.01 eV (1% or less of their mean size) and at most 0.01 eV. It changed one case's Ehrlich–Schwoebel barriers by more, from +0.09 to -0.06 eV by a hop, and from -0.07 to -0.16 by exchange. Wider terraces weren't tried. "], "meanings": "An adsorption energy is from the clean slab and the free atom, and is negative where the atom binds. The terrace's hop runs along the step, between the first and second rows behind the edge's own. A barrier for descending counts from the lowest site at the brink, or from the terrace's if the brink has none. An Ehrlich–Schwoebel barrier is the descent's saddle less that of the terrace's hop. In an exchange the adatom takes the place of an atom of the edge, and pushes it out to the step's foot. Exchange on the terrace and along the foot isn't covered, though on some (100) faces it is the terrace's easier move.", "energies_eV": {"barrier for hopping on the terrace": {"r²SCAN+rVV10": 0.07, "PBEsol": 0.057, "RPBE": 0.059}, "barrier for hopping along the step's foot": {"r²SCAN+rVV10": 0.277, "PBEsol": 0.341, "RPBE": 0.272}, "barrier for descending by a hop": {"r²SCAN+rVV10": 0.736, "PBEsol": 0.761, "RPBE": 0.611}, "Ehrlich–Schwoebel barrier, by a hop": {"r²SCAN+rVV10": 0.69, "PBEsol": 0.72, "RPBE": 0.554}, "barrier for descending by exchange": {"r²SCAN+rVV10": 0.367, "PBEsol": 0.263, "RPBE": 0.284}, "Ehrlich–Schwoebel barrier, by exchange": {"r²SCAN+rVV10": 0.322, "PBEsol": 0.222, "RPBE": 0.227}, "energy at the step's foot, from the terrace": {"r²SCAN+rVV10": -0.671, "PBEsol": -0.807, "RPBE": -0.582}, "adsorption energy at the step's foot": {"r²SCAN+rVV10": -3.711, "PBEsol": -4.09, "RPBE": -2.94}}, "agreement_between_methods": ["The barrier for hopping along the step's foot spans 0.069 eV among these 3 methods, or 23% of their mean size.", "The adsorption energy at the step's foot spans 1.150 eV among these 3 methods, or 32% of their mean size.", "Of descent by a hop and descent by exchange, descent by exchange is lower in r²SCAN+rVV10, PBEsol and RPBE.", "They agree on the sign of each energy that more than one of them gives."], "rates_per_second": {"about": "At 25, 100, 250 and 400 °C, for crossing one copy of that saddle from the site that its barrier counts from, by transition-state theory with no tunnelling or recrossing. Every method takes r²SCAN+rVV10's prefactors, which treat the adatom alone, on a held slab, as a quantum harmonic oscillator. The prefactors haven't been checked against measurements, and an error of 0.1 eV in a barrier changes a rate 49-fold at 25 °C and 5.6-fold at 400 °C.", "hopping on the terrace": {"prefactor": "2.2e12, 2.2e12, 2.2e12, 2.2e12 (from vibrations of 2.8, 2.9 and 6.0 THz at the site, and 3.8 and 6.1 THz across the saddle)", "note": "The barrier is under 3 kT from 25 °C in r²SCAN+rVV10, PBEsol and RPBE. The motion is then no longer by separate hops, and the rate is only a scale.", "r²SCAN+rVV10": "1.4e11, 2.5e11, 4.6e11, 6.5e11", "PBEsol": "2.4e11, 3.7e11, 6.1e11, 8.1e11", "RPBE": "2.2e11, 3.5e11, 5.9e11, 7.8e11", "fastest_over_slowest": "1.7, 1.5, 1.3, 1.3"}, "hopping along the step's foot": {"prefactor": "3.0e12, 3.0e12, 3.0e12, 3.0e12 (from vibrations of 2.8, 4.5 and 5.6 THz at the site, and 3.9 and 6.1 THz across the saddle)", "r²SCAN+rVV10": "6.2e7, 5.4e8, 6.4e9, 2.5e10", "PBEsol": "5.2e6, 7.4e7, 1.6e9, 8.4e9", "RPBE": "7.6e7, 6.4e8, 7.2e9, 2.7e10", "fastest_over_slowest": "15, 8.5, 4.6, 3.3"}, "descending by a hop": {"prefactor": "2.8e12, 2.8e12, 2.8e12, 2.7e12 (from vibrations of 2.7, 3.1 and 6.0 THz at the site, and 3.4 and 5.4 THz across the saddle)", "r²SCAN+rVV10": "1.0e0, 3.2e2, 2.2e5, 8.5e6", "PBEsol": "3.8e-1, 1.5e2, 1.3e5, 5.5e6", "RPBE": "1.3e2, 1.5e4, 3.6e6, 7.3e7", "fastest_over_slowest": "3.4e2, 1.1e2, 28, 13"}, "descending by exchange": {"prefactor": "2.2e12, 2.2e12, 2.2e12, 2.2e12 (assumed to be that for hopping on the terrace, so these rates may be tenfold off or more)", "r²SCAN+rVV10": "1.4e6, 2.4e7, 6.3e8, 3.9e9", "PBEsol": "7.8e7, 6.1e8, 6.3e9, 2.3e10", "RPBE": "3.4e7, 3.2e8, 4.0e9, 1.6e10", "fastest_over_slowest": "57, 25, 10, 6"}}, "sites_and_saddles_in_r²SCAN+rVV10": {"terrace site": {"nearest_neighbours_A": "3 Cu at 2.39", "distance_beyond_the_edge's_row_A": -3.57, "height_over_the_edge's_row_A": 1.92, "most_displaced_atom_of_the_slab": "Cu, by 0.05 Å", "adatom's_Bader_charge_e": 0.37, "adatom's_Hirshfeld_moment_muB": 3.43, "cell's_moment_muB": 3.34, "change_in_the_work_function_eV": -0.52, "atoms_around_the_adatom_A": "Fe 0.00 0.00 0.00; Cu 1.30 0.33 -1.98; Cu -1.30 0.33 -1.98; Cu 0.00 -1.84 -1.53; Cu 0.00 2.42 -2.32; Cu 2.50 -1.78 -1.49; Cu -2.51 -1.78 -1.49; Cu 0.00 0.61 -4.11; Cu 1.25 -1.53 -3.68; Cu -1.26 -1.53 -3.68"}, "saddle on the terrace": {"energy_over_the_terrace_site_eV": 0.07, "nearest_neighbours_A": "2 Cu at 2.33, 1 Cu at 2.69", "distance_beyond_the_edge's_row_A": -3.17, "height_over_the_edge's_row_A": 1.9, "most_displaced_atom_of_the_slab": "Cu, by 0.13 Å", "adatom's_Bader_charge_e": 0.37, "adatom's_Hirshfeld_moment_muB": 3.41, "cell's_moment_muB": 3.39, "change_in_the_work_function_eV": -0.53, "adatom's_rough_share_of_the_motion_along_the_path": 0.97, "atoms_around_the_adatom_A": "Fe 0.00 0.00 0.00; Cu -0.62 0.77 -2.11; Cu 0.73 -1.48 -1.64; Cu -1.79 -1.35 -1.49; Cu 1.89 0.70 -1.93; Cu -0.57 -3.49 -1.22; Cu -3.10 0.73 -2.01; Cu 0.68 2.84 -2.41; Cu 3.21 -1.40 -1.57; Cu -0.57 -1.13 -3.75; Cu -1.86 2.86 -2.43"}, "site at the brink": {"energy_over_the_terrace_site_eV": 0.024, "nearest_neighbours_A": "1 Cu at 2.37, 1 Cu at 2.38, 1 Cu at 2.43", "distance_beyond_the_edge's_row_A": -1.45, "height_over_the_edge's_row_A": 1.91, "most_displaced_atom_of_the_slab": "Cu, by 0.06 Å", "adatom's_Bader_charge_e": 0.34, "adatom's_Hirshfeld_moment_muB": 3.43, "cell's_moment_muB": 3.36, "change_in_the_work_function_eV": -0.53, "atoms_around_the_adatom_A": "Fe 0.00 0.00 0.00; Cu -1.30 0.31 -1.96; Cu 1.30 0.31 -1.96; Cu 0.00 -1.85 -1.57; Cu 0.00 2.39 -2.32; Cu 2.51 -1.79 -1.55; Cu -2.51 -1.79 -1.55; Cu 0.00 0.55 -4.08; Cu 1.26 -1.61 -3.66; Cu -1.26 -1.61 -3.66"}, "saddle of the descent by a hop": {"energy_over_the_terrace_site_eV": 0.76, "nearest_neighbours_A": "2 Cu at 2.36", "distance_beyond_the_edge's_row_A": 1.05, "height_over_the_edge's_row_A": 1.66, "most_displaced_atom_of_the_slab": "Cu, by 0.04 Å", "adatom's_Bader_charge_e": 0.31, "adatom's_Hirshfeld_moment_muB": 3.58, "cell's_moment_muB": 3.54, "change_in_the_work_function_eV": -0.46, "adatom's_rough_share_of_the_motion_along_the_path": 0.96, "atoms_around_the_adatom_A": "Fe 0.00 0.00 0.00; Cu -1.29 0.70 -1.84; Cu 1.30 0.70 -1.84; Cu 0.00 2.79 -2.14; Cu -1.25 -1.24 -3.39; Cu 1.26 -1.24 -3.40; Cu 0.00 0.90 -3.92"}, "saddle of the descent by exchange": {"energy_over_the_terrace_site_eV": 0.391, "nearest_neighbours_A": "1 Cu at 2.33, 1 Cu at 2.35, 1 Cu at 2.46, 1 Cu at 2.62", "distance_beyond_the_edge's_row_A": -0.63, "height_over_the_edge's_row_A": 1.37, "most_displaced_atom_of_the_slab": "Cu, by 1.18 Å, with its neighbours 1 Cu at 2.24, 1 Fe at 2.33, 1 Cu at 2.37, 1 Cu at 2.59, 1 Cu at 2.68 Å", "adatom's_Bader_charge_e": 0.34, "adatom's_Hirshfeld_moment_muB": 3.43, "cell's_moment_muB": 3.4, "change_in_the_work_function_eV": -0.29, "adatom's_rough_share_of_the_motion_along_the_path": 0.31, "atoms_around_the_adatom_A": "Fe 0.00 0.00 0.00; Cu -0.66 -1.95 -1.09; Cu 1.11 1.29 -1.62; Cu -1.44 1.25 -1.55; Cu 2.20 -0.86 -1.13; Cu -2.73 -0.80 -1.11; Cu 1.05 -0.71 -3.25; Cu -1.41 -0.70 -3.23; Cu -0.17 3.33 -1.99; Cu -0.18 1.46 -3.71; Cu 3.58 1.21 -1.55"}, "site at the step's foot": {"energy_over_the_terrace_site_eV": -0.671, "nearest_neighbours_A": "2 Cu at 2.42, 1 Cu at 2.46, 2 Cu at 2.55", "distance_beyond_the_edge's_row_A": 2.26, "height_over_the_edge's_row_A": -0.03, "most_displaced_atom_of_the_slab": "Cu, by 0.06 Å", "adatom's_Bader_charge_e": 0.39, "adatom's_Hirshfeld_moment_muB": 3.35, "cell's_moment_muB": 3.33, "change_in_the_work_function_eV": -0.2, "atoms_around_the_adatom_A": "Fe 0.00 0.00 0.00; Cu 1.30 0.28 -2.02; Cu -1.31 0.28 -2.01; Cu 0.00 -1.88 -1.59; Cu 1.25 2.19 -0.38; Cu -1.25 2.19 -0.38; Cu 0.00 2.43 -2.49; Cu 2.51 -1.85 -1.57; Cu -2.52 -1.85 -1.57"}, "saddle along the step's foot": {"energy_over_the_terrace_site_eV": -0.394, "nearest_neighbours_A": "1 Cu at 2.30, 2 Cu at 2.52, 1 Cu at 2.53", "distance_beyond_the_edge's_row_A": 2.61, "height_over_the_edge's_row_A": -0.06, "most_displaced_atom_of_the_slab": "Cu, by 0.18 Å", "adatom's_Bader_charge_e": 0.4, "adatom's_Hirshfeld_moment_muB": 3.34, "cell's_moment_muB": 3.24, "change_in_the_work_function_eV": -0.25, "adatom's_rough_share_of_the_motion_along_the_path": 0.88, "atoms_around_the_adatom_A": "Fe 0.00 0.00 0.00; Cu 0.00 0.66 -2.21; Cu 1.25 -1.50 -1.59; Cu -1.26 -1.50 -1.59; Cu 0.00 2.49 -0.45; Cu 2.51 0.61 -2.01; Cu -2.51 0.61 -2.01; Cu 2.49 2.52 -0.43; Cu -2.49 2.52 -0.43; Cu 0.00 -3.62 -1.21; Cu 1.27 2.79 -2.54; Cu -1.27 2.79 -2.54; Cu 0.00 -1.19 -3.82"}}, "clean_surface": {"work_function_eV": {"r²SCAN+rVV10": 4.75, "PBEsol": 4.77, "RPBE": 4.43}}, "free_atom": {"moment_muB": {"r²SCAN+rVV10": 4.0, "PBEsol": 4.0, "RPBE": 4.0}}, "run_times": ["r²SCAN+rVV10 relaxation of a bulk metal in the DFT code (1 atoms): 8 s on 8 vCPUs (AMD EPYC).", "r²SCAN+rVV10 relaxation of a clean slab (80 atoms): 405 s on 16 vCPUs (AMD EPYC).", "search for sites and paths on the learned potential PET-OMat-S v1.0.0 (81 atoms): 101 s on 8 vCPUs (Intel Xeon).", "r²SCAN+rVV10 single points that steer the search in the DFT code, 7 runs (81 atoms): 17 to 33 s each on one H100.", "search for sites and paths on the learned potential PET-OMat-S v1.0.0, corrected to the DFT points so far, 4 runs (81 atoms): 104 to 262 s each on 8 vCPUs (AMD EPYC, Intel Xeon).", "r²SCAN+rVV10 points that settle a minimum, and its search for lower states, in the DFT code, 3 runs (81 atoms): 36 to 48 s each on one H100.", "r²SCAN+rVV10 points that settle a saddle, and its search for lower states, in the DFT code, 4 runs (81 atoms): 59 to 80 s each on one H100.", "r²SCAN+rVV10 single point of a clean slab, with the search for lower states, in the DFT code (80 atoms): 692 s on 16 vCPUs (Intel Xeon).", "r²SCAN+rVV10 states of a free atom in the DFT code (1 atoms): 74 s on 8 vCPUs (AMD EPYC).", "r²SCAN+rVV10 single points for the adatom's vibrations in the DFT code, 6 runs (81 atoms): 49 to 93 s each on one H100.", "PBEsol relaxation of a bulk metal in the DFT code (1 atoms): 7 s on 8 vCPUs (AMD EPYC).", "PBEsol relaxation of a clean slab, 2 runs (80 atoms): 28 to 211 s each on 16 vCPUs (AMD EPYC).", "PBEsol single point of a clean slab, with the search for lower states, in the DFT code (80 atoms): 246 s on 16 vCPUs (AMD EPYC).", "PBEsol states of a free atom in the DFT code (1 atoms): 20 s on 8 vCPUs (AMD EPYC).", "PBEsol points that settle a minimum, and its search for lower states, in the DFT code, 3 runs (81 atoms): 27 to 31 s each on one H100.", "PBEsol points that settle a saddle, and its search for lower states, in the DFT code, 4 runs (81 atoms): 35 to 76 s each on one H100.", "RPBE relaxation of a bulk metal in the DFT code (1 atoms): 6 s on 8 vCPUs (AMD EPYC).", "RPBE relaxation of a clean slab, 2 runs (80 atoms): 34 to 251 s each on 16 vCPUs (AMD EPYC).", "RPBE single point of a clean slab, with the search for lower states, in the DFT code (80 atoms): 239 s on 16 vCPUs (AMD EPYC).", "RPBE states of a free atom in the DFT code (1 atoms): 76 s on 8 vCPUs (AMD EPYC).", "RPBE points that settle a minimum, and its search for lower states, in the DFT code, 3 runs (81 atoms): 36 to 38 s each on one H100.", "RPBE points that settle a saddle, and its search for lower states, in the DFT code, 4 runs (81 atoms): 38 to 48 s each on one H100."]}